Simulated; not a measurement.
{"formula": "V2Rh3Pt4", "space_group": "C2/m", "property": "orbital make-up of the electronic states", "method": {"name": "r²SCAN, with Löwdin's projections of the states", "program": "our DFT code", "known_error": "In our tests on 61 crystals, our DFT code and VASP agreed within 0.05 eV on a centre and 1 point on a share nine times in ten, but another choice of orbitals often changes a share by 10 to 60% of itself, and typically moves a centre by 0.1 eV, or by 0.3 for an early metal's d and 0.7 for a metal's p."}, "notes": ["Our DFT code projects the states on free atoms' orbitals, made orthogonal by Löwdin's method, and our own script averages over energy, so counts and shares are approximate.", "A shell's centre is the mean energy of the middle 80% of its filled states, over all its element's atoms, and its marks are the means around their 10% and 90% points. Its count includes its share of the bonds, so a formally empty shell has one too.", "Energies are from the Fermi level, and states are counted down to −12 eV, or −17 for V 3d. A shell may have gaps between its marks, so its centre is a mean and needn't be a level. Weight in a distant band can pull a mark far out, and the centre too.", "Densities of states are of both spins, and are converged to about 5%, except beside narrow peaks and in dips. Those at the Fermi level are averaged over about 0.1 eV, so beside a steep edge they take in its tail.", "The rest of the states lies in shells that aren't named, such as most elements' outer s, or in no orbital, as between the atoms. Most metals' empty p shells aren't projected on, so their neighbours' counts and shares take in part of that weight.", "These states are calculated without spin–orbit coupling, which would split Pt 5d."], "caution": "The crystal's structure or ground state is in some doubt; see the notes after the results.", "values": {"filled_shells": {"V 3d": {"electrons_per_atom": 3.8, "centre_eV": -2.26, "lower_mark_eV": -5.5, "upper_mark_eV": -0.3}, "Rh 4d": {"electrons_per_atom": 8.2, "centre_eV": -2.94, "lower_mark_eV": -5.7, "upper_mark_eV": -0.7}, "Pt 5d": {"electrons_per_atom": 8.9, "centre_eV": -4.03, "lower_mark_eV": -6.1, "upper_mark_eV": -1.3}}, "states_at_the_fermi_level_per_eV_per_atom": 0.95, "mean_states_per_eV_per_atom_in_ranges_from_the_fermi_level": {"−1.5 to 0 eV": 1.03, "−0.3 to 0 eV": 1.06, "0 to 0.3 eV": 1.02, "0 to 1.5 eV": 1.09}, "shares_at_the_fermi_level_percent": {"Rh 4d": 37, "Pt 5d": 28, "V 3d": 26, "the rest": 9}, "states_at_the_fermi_level_per_eV_per_atom_of_its_element": {"V 3d": 1.13, "Rh 4d": 1.05, "Pt 5d": 0.61}}, "structure": {"cell": {"a": 8.647, "b": 3.846, "c": 8.137, "beta": 109.01}, "sites": [["V", "4i", 0.3304, 0, 0.7704], ["Rh", "2a", 0, 0, 0], ["Rh", "4i", 0.3288, 0, 0.4487], ["Pt", "4i", 0.0019, 0, 0.6711], ["Pt", "4i", 0.3319, 0, 0.1081]], "relaxed_in": "r²SCAN", "starting_structure": "a calculated one from the Alexandria database"}, "ground_state": {"method": "r²SCAN", "program": "our DFT code", "energy_above_hull_meV_per_atom": 40, "magnetic_order": "ferromagnetic", "kind_of_order_is_decided_in_this_method": false}, "notes_on_the_results": {"notes": ["Within 1.5 eV of the Fermi level the density of states, per eV and atom and averaged over about 0.1 eV, is highest (1.37) at −1.35 eV. Within 1.5 eV of the Fermi level it is lowest (0.85) at −0.55 eV.", "The remaining notes are on the crystal's structure and ground state.", "The magnetic order is undecided, since the lowest states are too close to rank with confidence. DFT often gives a metal weak moments that the real one lacks, so this one's may not be real."]}, "run_times": {"this_property": ["Our DFT code, r²SCAN single point with density of states (9 atoms, 11×11×11 k-mesh, 20×20×20 k-mesh for the density of states, spin-polarised): 6.9 min on 16 vCPUs (AMD EPYC)."]}}